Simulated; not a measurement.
{"formula": "K2CAsPO7", "space_group": "P2_1/m", "property": "relaxed structure and formation energy", "method": {"name": "r²SCAN", "program": "dft", "known_error": "On oxides and halides in our tests, it missed measured formation enthalpies by 0.07 eV per atom and volumes by 1% on average. Its competing phases and elements may have used any of our builds. Put on one zero, their energies agreed within 0.13 meV per atom in nine of ten, but about one magnetic run in fifty ended in another state."}, "notes": ["The hull is built from a list of measured and predicted phases of these elements, in the same method. Most of those were relaxed by a learned potential and then loosely by DFT, which in a few left the potential's cell as it was.", "A label such as O1 counts that element's sites, in the structure's order.", "Our list of phases has no other structure of this formula, so none was compared.", "The gap in r²SCAN is typically 20 to 30% too narrow, by our tests."], "caution": "Some of these results are doubtful; see the notes after them.", "values": {"formation_energy_eV_per_atom": -1.913, "energy_above_hull_meV_per_atom": 34, "cohesive_energy_eV_per_atom": 4.87, "band_gap_eV": 4.82, "gap_is_direct": false, "least_direct_gap_eV": 4.83, "density_g_per_cm3": 2.53, "volume_Å3_per_atom": 16.82, "magnetic_order": "none", "dimensions_of_bonding": 3, "is_polar": false, "nearest_neighbours_Å": {"C–O": 1.23, "P–O": 1.49, "As–O": 1.82, "K–O": 2.62}, "neighbours": {"K": "6 O at 2.62 to 2.81 Å", "C": "3 O (1 at 1.23, 1 at 1.26 and 1 at 1.38 Å)", "As": "4 O (1 at 1.82, 1 at 1.83 and 2 at 2.13 Å, the nearest two 88° apart)", "P": "4 O (1 at 1.49, 2 at 1.54 and 1 at 1.62 Å)", "O1 and O2": "1 C at 1.23 to 1.26 Å and 2 K at 2.62 to 2.64 Å", "O3": "1 C at 1.38 Å, 1 As at 1.82 Å (C–O–As 109°) and 2 K at 2.75 Å", "O4": "1 P at 1.62 Å, 1 As at 1.83 Å (P–O–As 117°) and 2 K at 2.81 Å", "O5": "1 P at 1.49 Å and 2 K at 2.63 Å", "O6": "1 P at 1.54 Å, 1 As at 2.13 Å (P–O–As 135°) and 1 K at 2.80 Å"}, "shortest_distances_of_other_pairs_Å": {"K–K": 3.24}, "lowest_mixture_of_other_formulas": [{"formula": "KPO3", "space_group": "P2_1/c", "share_of_atoms": 0.417, "formation_energy_eV_per_atom": -2.45, "structure_is_from": "the Materials Project"}, {"formula": "K2C2O5", "space_group": "P2_1", "share_of_atoms": 0.375, "formation_energy_eV_per_atom": -1.768, "structure_is_from": "our own calculations"}, {"formula": "As2O3", "space_group": "P2_1/c", "share_of_atoms": 0.208, "formation_energy_eV_per_atom": -1.265, "structure_is_from": "the Materials Project"}], "energy_above_that_mixture_meV_per_atom": 34}, "structure": {"cell": {"a": 6.183, "b": 6.698, "c": 9.809, "beta": 96.39}, "sites": [["K", "4f", 0.2191, 0.0081, 0.2708], ["C", "2e", 0.2464, 0.25, 0.6053], ["As", "2e", 0.3591, 0.25, 0.8709], ["P", "2e", 0.7174, 0.25, 0.096], ["O", "2e", 0.0721, 0.25, 0.661], ["O", "2e", 0.2721, 0.25, 0.4823], ["O", "2e", 0.4337, 0.25, 0.6964], ["O", "2e", 0.65, 0.25, 0.9311], ["O", "2e", 0.9601, 0.25, 0.1182], ["O", "4f", 0.3943, 0.565, 0.8489]], "relaxed_in": "r²SCAN", "before_relaxation": {"source": "a calculated one from the Materials Project", "space_group": "P2_1/m", "cell": {"a": 6.043, "b": 6.847, "c": 9.885, "beta": 98.11}, "sites": [["K", "4f", 0.2444, 0.0128, 0.2671], ["C", "2e", 0.2089, 0.25, 0.6013], ["As", "2e", 0.3244, 0.25, 0.867], ["P", "2e", 0.7488, 0.25, 0.0877], ["O", "2e", 0.0338, 0.25, 0.6602], ["O", "2e", 0.2249, 0.25, 0.4769], ["O", "2e", 0.4073, 0.25, 0.6915], ["O", "2e", 0.6352, 0.25, 0.9278], ["O", "2e", 0.9987, 0.25, 0.087], ["O", "4f", 0.3424, 0.5664, 0.8443]]}}, "notes_on_the_results": {"notes": ["DFT reaches this structure both by itself and after a learned potential has taken the relaxation's first steps. No distortion of lower symmetry was looked for, except any that an order of spins or orbitals brings, so the crystal may be unstable against one.", "The crystal's relaxation moved far from the starting structure.", "Through its 3 O, C shares a corner with 1 As. Through its 4 O, As shares corners with 1 C and 3 P. Through its 4 O, P shares corners with 3 As. That count leaves out K.", "The formation energy is relative to bcc K, graphite, black As (not its usual form), black P (measured enthalpies usually start from red P or else from white P, which lies higher) and O₂ molecules.", "No moments survive from a start with parallel spins.", "The band gap is indirect, from the zone-boundary point k = (0.5, 0.5, −0.5) to a point near k = (0, 0.44, 0.44). The least direct gap lies at the zone-boundary point k = (0.5, 0.5, 0). Here k is in the reciprocal axes of the conventional cell."]}, "run_times": {"relaxation_and_ground_state": ["The learned potential PET-MAD, first guess at the structure, which DFT may not use (24 atoms): 14 s on 4 vCPUs (AMD EPYC).", "r²SCAN single point, 2 runs (24 atoms, 24 k-points, spin-polarised): 21 to 35 s each on 4 vCPUs (Intel Xeon).", "r²SCAN single point (24 atoms, 90 k-points): 10 s on 16 vCPUs (Intel Xeon).", "r²SCAN relaxation, 2 runs (24 atoms): 11 s (18 k-points, 8 steps) and 14 s (24 k-points, 7 steps) on 16 vCPUs (Intel Xeon).", "r²SCAN single point with band energies, 2 runs (24 atoms, 24 k-points): 6 s (bands at 51 k-points) and 8 s (bands at 81 k-points) on 16 vCPUs (AMD EPYC).", "r²SCAN single point with band energies (24 atoms, 24 k-points, bands at 8 k-points): 16 s on 4 vCPUs (Intel Xeon).", "Together these used 19 vCPU-minutes."]}}